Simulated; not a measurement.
{"formula": "SrRhAgP", "space_group": "P4/nmm", "property": "relaxed structure and formation energy", "method": {"name": "r²SCAN", "program": "dft", "known_error": "On compounds other than oxides and halides in our tests, it missed measured formation enthalpies by 0.06 eV per atom and volumes by 1.6% on average. Its competing phases and elements may have used any of our builds. Put on one zero, their energies agreed within 0.13 meV per atom in nine of ten, but about one magnetic run in fifty ended in another state."}, "notes": ["A learned potential took the relaxation's first steps, and DFT finished it. No distortion of lower symmetry was looked for, except any that an order of spins or orbitals brings, so the crystal may be unstable against one.", "The hull is built from a list of measured and predicted phases of these elements, in the same method. Most of those were relaxed by a learned potential and then loosely by DFT, which in a few left the potential's cell as it was.", "In our tests the cohesive energies of 22 transition metals missed by 0.4 eV per atom on average, and a compound carries its elements' errors in proportion.", "The states at the Fermi level are averaged over about 0.1 eV.", "The formation energy is relative to fcc Sr (ferromagnetic in r²SCAN, unlike the real metal; the moments lower that metal by about 8 meV per Sr atom), fcc Rh, fcc Ag and black P (measured enthalpies usually start from red P or else from white P, which lies higher).", "Our list of phases has no other structure of this formula, so none was compared."], "structure": {"origin_choice": 2, "cell": {"a": 3.907, "c": 11.2}, "sites": [["Sr", "2c", 0.25, 0.25, 0.2527], ["Rh", "2a", 0.75, 0.25, 0], ["Ag", "2b", 0.75, 0.25, 0.5], ["P", "2c", 0.25, 0.25, 0.8811]], "relaxed_in": "r²SCAN", "before_relaxation": {"source": "a calculated one from the Alexandria database", "space_group": "P4/nmm", "origin_choice": 2, "cell": {"a": 3.94, "c": 11.257}, "sites": [["Sr", "2c", 0.25, 0.25, 0.2504], ["Rh", "2a", 0.75, 0.25, 0], ["Ag", "2b", 0.75, 0.25, 0.5], ["P", "2c", 0.25, 0.25, 0.88]]}}, "values": {"formation_energy_eV_per_atom": -0.744, "energy_above_hull_meV_per_atom": 122, "cohesive_energy_eV_per_atom": 4.12, "band_gap_eV": 0.0, "states_at_fermi_level_per_eV_per_atom": 0.35, "unenhanced_sommerfeld_coefficient_mJ_per_K2_per_mol_of_atoms": 0.84, "density_g_per_cm3": 6.4, "volume_Å3_per_atom": 21.38, "magnetic_order": "none", "dimensions_of_bonding": 3, "is_polar": false, "nearest_neighbours_Å": {"Rh–P": 2.36, "Ag–Ag": 2.76, "Sr–P": 3.14}, "neighbours": {"Sr": "4 P at 3.14 Å and 4 Ag at 3.39 Å", "Rh": "4 P at 2.36 Å and 4 Rh at 2.76 Å [RhP₄ tetrahedron]", "Ag": "4 Ag at 2.76 Å and 4 Sr at 3.39 Å", "P": "4 Rh at 2.36 Å and 4 Sr at 3.14 Å"}, "shortest_distances_of_other_pairs_Å": {"Sr–Rh": 3.44, "Sr–Sr": 3.91}, "lowest_mixture_of_other_formulas": [{"formula": "SrRhP", "space_group": "P2_13", "share_of_atoms": 0.75, "formation_energy_eV_per_atom": -1.155, "structure_is_by_analogy": true}, {"formula": "Ag", "share_of_atoms": 0.25}], "energy_above_that_mixture_meV_per_atom": 122}, "notes_on_the_results": {"notes": ["Through its 4 P, Sr shares edges with 4 Sr and 4 Rh, and corners with 4 Sr (Sr–P–Sr 123°) and 8 Rh. Through its 4 P, Rh shares edges with 4 Sr and 4 Rh, and corners with 8 Sr and 4 Rh (Rh–P–Rh 111°). That count leaves out Ag.", "No lower state came from starting with parallel or opposed spins."]}, "run_times": {"relaxation_and_ground_state": ["The learned potential PET-MAD, first guess at the structure, which DFT may not use (8 atoms): 11 s on 4 vCPUs (Intel Xeon).", "r²SCAN single point, 10 runs: from 7 s (8 atoms, 196 k-points, light settings) to 53 s (16 atoms, 98 k-points, spin-polarised, light settings) on 4 vCPUs, summing to 3.3 min.", "r²SCAN single point, 2 runs (16 atoms, spin-polarised, light settings): 10 s (100 k-points) and 15 s (128 k-points) on 16 vCPUs (AMD EPYC).", "r²SCAN relaxation (8 atoms, 256 k-points, 5 steps): 48 s on 4 vCPUs (Intel Xeon).", "r²SCAN single point with band energies (8 atoms, 256 k-points, bands at 126 k-points): 35 s on 4 vCPUs (Intel Xeon).", "Together these used 26 vCPU-minutes."]}}